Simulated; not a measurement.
{"formula": "Mg5Pt4Sn", "space_group": "P4/mmm", "property": "Bader charges", "method": {"name": "r²SCAN, with Bader's analysis of the density", "program": "our DFT code", "known_error": "In our tests on over 100 crystals, our DFT code's and VASP's mean charges of an element differed by 0.01 e in the median, and by about 0.3 e at most, in perchlorates, where our DFT code's match a calculation with all the electrons."}, "notes": ["Sites are numbered by element in the order of the structure's list, and are given only where an element's atoms differ by 0.05 e or more.", "A Bader charge is not an oxidation state: in a salt it's usually smaller, and in an alloy it also counts how the atoms share the space.", "Our own script averages the atoms' charges, and gives any maximum of the density on a bond between two like atoms of a non-metal or metalloid to those atoms.", "Electrons between the atoms, as in an electride, count as an atom's unless the density has a maximum there.", "The values leave out spin–orbit coupling."], "caution": "The crystal's structure or ground state is in some doubt; see the notes after the results.", "structure": {"cell": {"a": 3.017, "c": 18.641}, "sites": [["Mg", "1a", 0, 0, 0], ["Mg", "2g", 0, 0, 0.1834], ["Mg", "2g", 0, 0, 0.3658], ["Pt", "2h", 0.5, 0.5, 0.0922], ["Pt", "2h", 0.5, 0.5, 0.2772], ["Sn", "1d", 0.5, 0.5, 0.5]], "relaxed_in": "r²SCAN", "starting_structure": "a calculated one from the Alexandria database"}, "values": {"mean_charges_e": {"Mg": 1.61, "Pt": -1.77, "Sn": -0.95}, "charges_of_unlike_sites_e": {"Pt1": -1.66, "Pt2": -1.88}, "mean_basin_volumes_Å3": {"Mg": 5.5, "Pt": 27.2, "Sn": 33.1}}, "ground_state": {"method": "r²SCAN", "program": "our DFT code", "energy_above_hull_meV_per_atom": 58, "magnetic_order": "none"}, "notes_on_the_results": {"notes": ["The remaining notes are on the crystal's structure and ground state.", "The crystal's relaxation moved far from the starting structure."]}, "run_times": {"this_property": ["Our DFT code, r²SCAN single point with Bader charges (10 atoms, 512 k-points): 20 s on 4 vCPUs (AMD EPYC)."]}}